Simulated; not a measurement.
{"formula": "LuIrSi", "space_group": "Pnma", "property": "Seebeck coefficient against doping and temperature", "of": {"carriers": "electrons"}, "method": {"name": "Boltzmann equation at a constant relaxation time, on r²SCAN's bands with spin–orbit coupling", "program": "The DFT code and BoltzTraP2 26.3.1", "known_error": "In our tests on six undoped semimetals at 300 K, it had the wrong sign in four, and missed the measured coefficients by 9 to 177 μV/K. In later tests with the DFT code on ScAs and WSi₂, whose bands overlap by over 1 eV, it had the right signs, and missed their small coefficients by up to 7 μV/K. Our only test on a doped crystal whose bands overlap by over 0.1 eV in r²SCAN was Cu₃SbSe₄, which is really a semiconductor, and there it missed measured coefficients by up to 340 μV/K."}, "notes": ["Each mass is that of one parabolic band with as many electrons and the same conductivity or Seebeck coefficient. Those are of the electrons alone, and count the undoped crystal's own among them.", "The values without an axis are for grains of all orientations side by side.", "While one sign of carrier conducts, the coefficient depends on how the relaxation time changes with energy, and not on its length. The second set of values has scattering in proportion to the density of states, which in doped crystals missed measurements by more, nearly always falling short, and sometimes had the wrong sign. Among undoped semimetals it had the measured sign in CoSi, NbP, NbAs, TaAs and ScAs, but on r²SCAN's bands not in Fe₂VAl.", "Doping only moves the Fermi level in the static crystal's bands, which is crude at 10²¹ per cm³. Phonon drag and polarons are left out, and whether the crystal can be so doped or so heated isn't calculated."], "caution": "Some of these results are doubtful; see the notes after them.", "values": {"net_doping_per_cm3": [1e+18, 1e+19, 1e+20, 1e+21], "seebeck_coefficient_microvolt_per_K": {"300 K": [-5, -5, -5, -6], "600 K": [-10, -10, -10, -10], "900 K": [-12, -12, -12, -13]}, "seebeck_coefficient_with_scattering_by_density_of_states_microvolt_per_K": {"300 K": [1, 1, 0, -7], "600 K": [-7, -7, -7, -11], "900 K": [-15, -15, -15, -14]}, "seebeck_coefficient_by_axis_microvolt_per_K": {"a": {"300 K": [-26, -26, -26, -23], "600 K": [-44, -44, -44, -38], "900 K": [-55, -55, -55, -49]}, "b": {"300 K": [-11, -11, -11, -9], "600 K": [-17, -17, -17, -16], "900 K": [-19, -19, -19, -20]}, "c": {"300 K": [14, 14, 14, 12], "600 K": [20, 20, 20, 22], "900 K": [21, 22, 22, 26]}}, "conductivity_over_relaxation_time_1e18_per_ohm_m_s": {"300 K": [110, 110, 110, 110], "600 K": [110, 110, 110, 110], "900 K": [110, 110, 110, 110]}, "conductivity_over_relaxation_time_by_axis_1e18_per_ohm_m_s": {"a": {"300 K": [65, 65, 66, 79], "600 K": [66, 66, 67, 78], "900 K": [67, 68, 68, 78]}, "b": {"300 K": [140, 140, 140, 150], "600 K": [140, 140, 140, 150], "900 K": [140, 140, 140, 150]}, "c": {"300 K": [110, 110, 110, 100], "600 K": [110, 110, 110, 100], "900 K": [110, 110, 110, 100]}}, "undoped_seebeck_coefficient_microvolt_per_K": {"300 K": -5, "600 K": -10, "900 K": -12}, "undoped_seebeck_coefficient_with_scattering_by_density_of_states_microvolt_per_K": {"300 K": 1, "600 K": -7, "900 K": -15}, "undoped_seebeck_coefficient_by_axis_microvolt_per_K": {"a": {"300 K": -26, "600 K": -44, "900 K": -55}, "b": {"300 K": -11, "600 K": -17, "900 K": -19}, "c": {"300 K": 14, "600 K": 20, "900 K": 21}}, "undoped_conductivity_over_relaxation_time_1e18_per_ohm_m_s": {"300 K": 110, "600 K": 110, "900 K": 110}, "undoped_conductivity_over_relaxation_time_by_axis_1e18_per_ohm_m_s": {"a": {"300 K": 65, "600 K": 66, "900 K": 67}, "b": {"300 K": 140, "600 K": 140, "900 K": 140}, "c": {"300 K": 110, "600 K": 110, "900 K": 110}}, "undoped_carriers_of_each_sign_per_cm3": {"300 K": 1.7e+21, "600 K": 1.7e+21, "900 K": 1.8e+21}, "fermi_level_above_the_conduction_band_bottom_eV": {"300 K": [0.32, 0.32, 0.33, 0.38], "600 K": [0.32, 0.32, 0.33, 0.38], "900 K": [0.32, 0.32, 0.33, 0.38]}, "conductivity_mass_in_electron_masses": {"300 K": [0.83, 0.83, 0.83, 0.88], "600 K": [0.85, 0.86, 0.86, 0.91], "900 K": [0.9, 0.9, 0.91, 0.96]}, "seebeck_mass_in_electron_masses": {"300 K": [1.5, 1.5, 1.5, 1.4], "600 K": [1.4, 1.4, 1.4, 1.4], "900 K": [1.4, 1.4, 1.4, 1.3]}, "highest_power_factor_over_relaxation_time_1e10_W_per_m_K2_s": {"300 K": 0.36, "600 K": 1.1, "900 K": 1.8}, "doping_at_that_power_factor_per_cm3": {"300 K": 1e+21, "600 K": 7e+20, "900 K": 1e+21}, "seebeck_coefficient_at_that_power_factor_microvolt_per_K": {"300 K": -6, "600 K": -10, "900 K": -13}, "overlap_of_these_bands_eV": 0.7}, "structure": {"cell": {"a": 6.668, "b": 4.143, "c": 7.385}, "sites": [["Lu", "4c", 0.0063, 0.25, 0.1873], ["Ir", "4c", 0.1584, 0.25, 0.564], ["Si", "4c", 0.2948, 0.25, 0.8858]], "relaxed_in": "r²SCAN", "starting_structure": "a measured one from the Crystallography Open Database"}, "ground_state": {"method": "r²SCAN", "program": "dft", "energy_above_hull_meV_per_atom": 0, "magnetic_order": "none"}, "notes_on_the_results": {"notes": ["The undoped crystal's own electrons and holes change the coefficient by 10 μV/K or more up to 10²¹ per cm³ at 300 K, up to 10²¹ at 600 K and up to 10²¹ at 900 K, and the second set's often at heavier doping and lower temperature too. Those values hang on the overlap, and on giving electrons and holes the same relaxation time. HSE06 gives these bands no gap.", "The bands have an overlap of 0.70 eV, against an overlap of 0.78 eV without spin–orbit coupling. A narrow gap or an overlap can change much with the method, and these results with it.", "Within 0.3 eV of their bottom, the conduction bands have minima at a point near k = (0, 0.42, 0) (2 valleys). Here k is in the reciprocal axes of the conventional cell. Valleys with a barrier of under 15 meV between them count as one.", "BoltzTraP2 interpolated the bands from 777 k-points that symmetry leaves distinct, and misses further points in and around the overlap by about 3 meV.", "If the real crystal has a gap, even HSE06 may leave it too narrow or closed, since the structure was relaxed without one, which can move the bonds that set it.", "The undoped values hang on the overlap, and the coefficient above all on the assumption that electrons and holes have the same relaxation time. At 300 K the two sets disagree even in its sign, so the bands alone don't settle it.", "The highest power factor is sought among the dopings of 10¹⁷ to 10²¹ per cm³ that give the coefficient the carriers' own sign, and leave the Fermi level within 0.5 eV of the overlap. At 300 K it is still rising at one of those limits. At 300, 600 and 900 K its coefficient is under 100 μV/K in size, so the carriers' own conduction of heat would leave a poor thermoelectric."]}, "run_times": {"this_property": ["r²SCAN+SOC single point with band energies, 7 runs (12 atoms, 240 k-points): from 32 s (bands at 126 k-points) to 2.1 min (bands at 123 k-points) on 16 vCPUs, summing to 9.6 min.", "BoltzTraP2, band interpolation and Boltzmann transport (12 atoms, 12 bands, 777 irreducible k-points): 29 s on 4 vCPUs (Intel Xeon).", "BoltzTraP2, band interpolation and search for valleys (12 atoms, 12 bands, 777 irreducible k-points): 23 s on 4 vCPUs (Intel Xeon).", "Together these used 2.6 vCPU-hours."]}}